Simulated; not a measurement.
{"layers_of": "C", "formula": "C", "series": "Only the coverage changes.", "face": "β-Mo₂N(001)", "about": "Part of a network of reactions for the thermal atomic layer deposition of Mo2N on itself. The slab was cut from the crystal at rev-vdW-DF2's lattice (a = 4.244, c = 7.987 Å), and is 10.3 Å thick, with its lowest 67% of atoms held and Mo and N outermost. In rev-vdW-DF2 it had the lowest surface energy of 12 endings with the film's own formula, of 8 low-index faces that aren't polar, each in its smallest cell. In rev-vdW-DF2's tests of this slab with Cl, CO and an adatom, a finer k-mesh than the energies' moved an energy of adsorption by up to 0.03 eV (1.3%), a wider cell (where the site was the same) by 0.01 eV (0.4%), and more held layers by 0.01 eV (0.6%), where the percentages are of those energies' mean size. In rev-vdW-DF2 3.5% of the bulk crystal's phonon modes are imaginary, down to 125i cm⁻¹, so it may distort, though this slab didn't. By that functional's static energies this ending would take up more N wherever the film is stable, so a lone fragment here binds to a face that would probably be partly covered. Vibrations are taken on a rigid slab, so by the reduced mass the stretch of a bond to one of its N, other than H's, can be a quarter or more too low. The film is taken to be this form of the crystal, though it may grow in another, or be amorphous.", "method": "Plane-wave PAW DFT in our DFT code. rev-vdW-DF2 made the structures and vibrations, from starts that learned potentials proposed, and r²SCAN+rVV10, optB88-vdW and RPBE are single points on those structures. optB88-vdW is close kin to rev-vdW-DF2, so their agreement shows little. RPBE has no dispersion, so it binds large fragments too weakly, to the slab and to each other. A star marks what is adsorbed. Energies are electronic, with no zero-point energy unless they say so. PET-MAD ran with D3 dispersion. The slab is Mo72N36, with its lowest 72 atoms held, in a cell of 1.08 nm² by 25 Å, with a dipole correction. Its k-mesh is 2×2 shifted for structures and 3×3 shifted for energies, which are extrapolated from a Gaussian smearing of 0.2 eV. Each energy had a search for lower electronic states. rev-vdW-DF2's also tested for a magnet, and the other methods have spin only where it found one. Each layer is the lowest that was found with every copy whole and touching the slab, and with no atom of the slab over about 1.8 Å from its site. It has to repeat with the cell, so an order that doesn't fit is missed. Copies may not come within bonding distance, of about 1.25 single bonds, except by metal, Si or B atoms, or as bare P. Nothing here tests a layer against breaking up, or against a compound of the film.", "known_errors": ["Against 9 binding energies of H, O and small molecules on Ru, Rh and Ir, derived from measurements, the mean absolute error was 0.33 eV (29% of the mean size) in rev-vdW-DF2, 0.49 (43%) in r²SCAN+rVV10, 0.33 (29%) in optB88-vdW and 0.29 (25%) in RPBE. In rev-vdW-DF2, all of them were too strong. RPBE's error is mostly that of NH₃ and two alkanes, which it binds too weakly or not at all. In rev-vdW-DF2, 7 differences between them of over 0.2 eV (0.61 on average) were 25% off, and 100% had the right sign. So rev-vdW-DF2 missed our pass mark (0.2 eV and 25%, with differences under 50% off and 85% right in sign). Trends between faces are barely tested. No measured case had a halogen, a precursor or a large ligand, or was on Mo or a compound.", "Against the 7 densest layers seen in vacuum on Ru and Rh, the mean absolute error was 0.10 of a layer (17% of the mean size) in rev-vdW-DF2, 0.14 (23%) in r²SCAN+rVV10, 0.10 (17%) in optB88-vdW and 0.08 (14%) in RPBE. Ours end where one more molecule binds by under 30 kT, partly at assumed temperatures, and Cl's and Br's were 56% and 31% too dense in rev-vdW-DF2, though slow sticking may limit the measured ones. Against 2 measured falls of binding with coverage on Ru, the mean absolute error was 0.18 eV (41% of the mean size) in rev-vdW-DF2, 0.15 (34%) in r²SCAN+rVV10, 0.18 (40%) in optB88-vdW and 0.07 (16%) in RPBE. So rev-vdW-DF2 met our pass mark (20% in the layers, and 0.2 eV and 50% in the falls). No measured case was of a large ligand, or on Mo or a compound.", "For 42 random fragments and faces, a search twice as long from another seed differed by 0.010 eV a copy on average over 216 counts (4% of their mean change with coverage), and 0.24 at worst, where no atom of the slab had moved by over 0.8 Å. Where one had, it was 0.037 eV a copy on average over 69 counts (11% of their mean change with coverage), and 0.23 at worst.", "In 54 random cases with no spin in the narrower cells, VASP's r²SCAN+rVV10 gave the changes in a copy's mean energy with coverage within 0.011 eV of this program's on average (2.4% of their mean size), and 0.05 eV at worst."], "search": "At each count the learned potential PET-MAD began 64 to 96 relaxations, of ordered and random arrangements and of changes to the lowest. Another learned potential also ranked the lowest, with short anneals. DFT relaxed up to 4 of each count, and a lower one may exist.", "reaction": "CH4(g) → C* + 2 H2(g)", "how_to_read": "A further copy's energy is the mean for those added since the row before. Structures have z from the clean slab's highest atom. Only the last listed copy vibrates, with everything else still, and it needn't be a typical one.", "clean_face_in_rev-vdW-DF2": {"sides_Å": [[12.0, 0.0], [-3.0, 9.0]], "repeats_of_its_smallest_cell": 6, "work_function_eV": 4.15, "highest_atoms_Å": "Mo 4.51 4.50 -2.17; Mo 7.51 1.50 -2.17; Mo -1.49 4.50 -2.17; Mo 1.51 1.50 -2.17; Mo 1.51 7.50 -2.16; Mo 7.51 7.50 -2.17; N 6.01 6.00 -2.27; N 9.01 3.00 -2.27; N 0.01 6.00 -2.27; N 3.01 3.00 -2.27; N 6.01 0.00 -2.26; N 0.01 0.00 -2.27; Mo 7.51 4.50 -2.06; Mo 10.51 1.50 -2.06; Mo 1.51 4.50 -2.06; Mo 4.51 1.50 -2.06; Mo 4.51 7.50 -2.06; Mo -1.49 7.50 -2.06; Mo 6.01 3.00 -0.35; Mo 9.01 0.00 -0.34; Mo 0.01 3.00 -0.35; Mo 3.01 0.00 -0.35; Mo 3.01 6.00 -0.34; Mo 9.01 6.00 -0.34; N 4.51 4.50 0.00; N 7.51 1.50 0.00; N -1.49 4.50 0.00; N 1.51 1.50 0.00; N 1.51 7.50 0.00; N 7.51 7.50 0.00; Mo 6.01 6.00 -0.27; Mo 9.01 3.00 -0.27; Mo 0.01 6.00 -0.27; Mo 3.01 3.00 -0.27; Mo 6.01 0.00 -0.27; Mo 0.01 0.00 -0.27"}, "layers": [{"copies": 1, "per_nm²": 0.9, "each_further_copy_eV": {"rev-vdW-DF2": 0.55, "r²SCAN+rVV10": 0.73, "optB88-vdW": 0.62, "RPBE": 0.98, "range": "0.43 eV, 60% of their mean size (0.18 eV without RPBE)", "signs": "agree"}, "in_rev-vdW-DF2": {"copies_by_their_bonds": {"C to 5 Mo": 1}, "bonds_to_the_slab_Å": {"C–Mo": "2.09 to 2.40"}, "mean_bader_charge_e": -1.26, "work_function_eV": 4.22, "largest_move_of_a_slab_atom_Å": 0.13, "the_last_copy's_wavenumbers_cm-1": "377 513 598", "structure_Å": "C 1.51 10.50 0.27"}}, {"copies": 4, "per_nm²": 3.7, "each_further_copy_eV": {"rev-vdW-DF2": 0.7, "r²SCAN+rVV10": 0.84, "optB88-vdW": 0.76, "RPBE": 1.12, "range": "0.42 eV, 49% of their mean size (0.14 eV without RPBE)", "signs": "agree"}, "mean_of_all_copies_eV": {"rev-vdW-DF2": 0.67, "r²SCAN+rVV10": 0.82, "optB88-vdW": 0.72, "RPBE": 1.09}, "in_rev-vdW-DF2": {"copies_by_their_bonds": {"C to 5 Mo": 4}, "bonds_to_the_slab_Å": {"C–Mo": "2.04 to 2.52"}, "to_the_nearest_other_copy_Å": "4.13 to 4.22", "mean_bader_charge_e": -1.29, "work_function_eV": 4.4, "largest_move_of_a_slab_atom_Å": 0.23, "the_last_copy's_wavenumbers_cm-1": "380 505 606", "structure_Å": "C 7.51 4.50 0.39; C 1.51 4.50 0.35; C -1.43 7.40 0.25; C 4.45 1.60 0.25"}}, {"copies": 6, "per_nm²": 5.6, "each_further_copy_eV": {"rev-vdW-DF2": 1.26, "r²SCAN+rVV10": 1.37, "optB88-vdW": 1.26, "RPBE": 1.71, "range": "0.45 eV, 32% of their mean size (0.11 eV without RPBE)", "signs": "agree"}, "mean_of_all_copies_eV": {"rev-vdW-DF2": 0.86, "r²SCAN+rVV10": 1.0, "optB88-vdW": 0.9, "RPBE": 1.3}, "in_rev-vdW-DF2": {"copies_by_their_bonds": {"C to 5 Mo": 6}, "bonds_to_the_slab_Å": {"C–Mo": "2.07 to 2.40"}, "to_the_nearest_other_copy_Å": "4.10 to 4.29", "mean_bader_charge_e": -1.37, "work_function_eV": 4.41, "largest_move_of_a_slab_atom_Å": 0.22, "the_last_copy's_wavenumbers_cm-1": "429 455 502", "structure_Å": "C 7.54 4.41 0.28; C 1.54 4.41 0.28; C -1.49 7.53 -0.02; C 4.50 1.58 0.28; C 10.51 1.58 0.28; C 4.52 7.53 -0.02"}}, {"copies": 7, "per_nm²": 6.5, "mean_of_all_copies_eV": {"rev-vdW-DF2": 1.01, "r²SCAN+rVV10": 1.14, "optB88-vdW": 1.04, "RPBE": 1.4}, "in_rev-vdW-DF2": {"copies_by_their_bonds": {"C to 5 Mo": 6, "C to 4 Mo and 1 N": 1}, "bonds_to_the_slab_Å": {"C–Mo": "2.08 to 2.41", "C–N": "1.30"}, "to_the_nearest_other_copy_Å": "2.94 to 4.10", "copies_under_a_slab_atom": 1, "mean_bader_charge_e": -1.19, "work_function_eV": 4.65, "largest_move_of_a_slab_atom_Å": 1.66, "the_last_copy_is_bonded": "C to 5 Mo", "the_last_copy's_wavenumbers_cm-1": "385 485 540", "structure_Å": "C 4.46 1.47 0.25; C 10.56 1.43 0.29; C 7.60 4.47 0.08; C 1.38 4.47 -0.02; C -1.51 7.57 0.28; C 4.74 4.50 0.80; C 4.49 7.52 0.09"}}, {"copies": 8, "per_nm²": 7.4, "mean_of_all_copies_eV": {"rev-vdW-DF2": 1.12, "r²SCAN+rVV10": 1.25, "optB88-vdW": 1.15, "RPBE": 1.49}, "in_rev-vdW-DF2": {"copies_by_their_bonds": {"C to 5 Mo": 6, "C to 4 Mo and 1 N": 2}, "bonds_to_the_slab_Å": {"C–Mo": "2.07 to 2.37", "C–N": "1.30"}, "to_the_nearest_other_copy_Å": "2.86 to 3.42", "copies_under_a_slab_atom": 2, "mean_bader_charge_e": -1.05, "work_function_eV": 4.84, "largest_move_of_a_slab_atom_Å": 1.63, "the_last_copy_is_bonded": "C to 5 Mo", "the_last_copy's_wavenumbers_cm-1": "383 585 655", "structure_Å": "C 4.49 7.59 0.07; C -1.52 7.59 0.07; C 7.52 4.43 0.14; C 1.52 4.43 0.14; C 4.53 4.23 0.74; C -1.47 4.23 0.74; C 10.50 1.42 0.20; C 4.50 1.42 0.20"}}, {"copies": 9, "per_nm²": 8.3, "mean_of_all_copies_eV": {"rev-vdW-DF2": 1.23, "r²SCAN+rVV10": 1.36, "optB88-vdW": 1.26, "RPBE": 1.57}, "in_rev-vdW-DF2": {"copies_by_their_bonds": {"C to 5 Mo": 6, "C to 4 Mo and 1 N": 3}, "bonds_to_the_slab_Å": {"C–Mo": "2.06 to 2.38", "C–N": "1.29 to 1.30"}, "to_the_nearest_other_copy_Å": "2.86 to 3.32", "copies_under_a_slab_atom": 3, "mean_bader_charge_e": -0.93, "work_function_eV": 5.12, "largest_move_of_a_slab_atom_Å": 1.65, "the_last_copy_is_bonded": "C to 4 Mo and 1 N", "the_last_copy's_wavenumbers_cm-1": "328 445 1075", "structure_Å": "C 4.54 7.42 0.24; C 10.57 1.57 -0.01; C 4.42 1.56 -0.08; C 7.51 4.47 0.17; C 7.71 1.52 0.67; C -1.47 7.43 0.21; C 1.49 4.51 0.23; C 7.52 7.31 0.69; C 1.54 7.33 0.67"}}, {"copies": 10, "per_nm²": 9.3, "mean_of_all_copies_eV": {"rev-vdW-DF2": 1.33, "r²SCAN+rVV10": 1.47, "optB88-vdW": 1.36, "RPBE": 1.66}, "in_rev-vdW-DF2": {"copies_by_their_bonds": {"C to 5 Mo": 6, "C to 4 Mo and 1 N": 4}, "bonds_to_the_slab_Å": {"C–Mo": "2.05 to 2.41", "C–N": "1.28 to 1.30"}, "to_the_nearest_other_copy_Å": "2.88 to 3.07", "copies_under_a_slab_atom": 4, "mean_bader_charge_e": -0.83, "work_function_eV": 5.37, "largest_move_of_a_slab_atom_Å": 1.67, "the_last_copy_is_bonded": "C to 5 Mo", "the_last_copy's_wavenumbers_cm-1": "410 567 671", "structure_Å": "C 10.56 4.34 0.68; C 7.55 7.23 0.66; C 4.54 1.58 0.12; C 10.50 1.52 0.11; C -1.47 7.58 0.02; C 4.53 7.46 0.15; C 1.45 4.40 0.09; C 1.54 7.26 0.76; C 4.76 4.48 0.62; C 7.60 4.40 0.13"}}, {"copies": 12, "per_nm²": 11.1, "mean_of_all_copies_eV": {"rev-vdW-DF2": 1.76, "r²SCAN+rVV10": 1.9, "optB88-vdW": 1.78, "RPBE": 2.09}, "in_rev-vdW-DF2": {"copies_by_their_bonds": {"C to 5 Mo": 6, "C to 4 Mo and 1 N": 4, "C to 2 Mo and 1 N": 1, "C to 3 Mo and 1 N": 1}, "bonds_to_the_slab_Å": {"C–Mo": "2.04 to 2.61", "C–N": "1.24 to 1.45"}, "to_the_nearest_other_copy_Å": "2.53 to 3.03", "copies_under_a_slab_atom": 1, "mean_bader_charge_e": -0.66, "work_function_eV": 5.53, "largest_move_of_a_slab_atom_Å": 1.71, "the_last_copy_is_bonded": "C to 3 Mo and 1 N", "the_last_copy's_wavenumbers_cm-1": "371 656 1104", "structure_Å": "C 7.50 7.91 0.90; C 7.94 1.21 1.27; C -1.50 7.31 0.16; C 10.55 1.68 -0.01; C 4.47 7.61 0.19; C 4.53 1.42 0.16; C 1.61 4.48 -0.09; C 1.52 7.76 0.86; C 1.57 1.10 0.94; C 4.48 4.52 0.97; C 7.33 4.50 -0.04; C 11.08 4.40 -0.14"}}], "denser_layers": "The search stopped once further copies bound over 3.5 eV more weakly than a lone one on PET-MAD. The last rows may lie past any real saturation.", "whether_the_methods_agree_on_further_copies": {"margin_eV": 0.05, "on_each_member's_sign": {"agree": 3, "disagree": 0}, "on_each_pair's_order": {"agree": 3, "disagree": 0}}, "doubts": ["Some of these results are doubtful; see the notes after them."], "notes_on_the_results": {"doubts": ["With 9, 12 in the cell, the vibrating copy is bonded to a light atom of the slab, which is held still. By the reduced mass that can put the bond's stretch a quarter or more too low.", "With 7, 8, 9, 10, 12 in the cell, atoms of the slab move by up to 1.7 Å, which the listed structures don't show. So those energies include a lifting of atoms or a rebuilding of the face, which wasn't searched for itself. They can lie several eV a cell above the lowest, so no further copy's energy is listed between such a row and the next."]}, "run_times": ["a search for a fragment's layers with the learned potential PET-MAD (120 atoms): 1,795 s on 16 vCPUs (AMD EPYC).", "anneals by molecular dynamics, and relaxations with a learned potential, and not DFT, 8 runs (109 to 120 atoms): 99 to 158 s each on one shared H100.", "relaxations with a learned potential, and not DFT, 8 runs (109 to 120 atoms): 1 to 3 s each on one shared H100.", "rev-vdW-DF2 relaxation of a slab in our DFT code, 26 runs (108 to 120 atoms): 53 to 451 s each on 16 vCPUs (AMD EPYC, Intel Xeon).", "rev-vdW-DF2 single point on a slab in our DFT code, with a search for lower electronic states, 10 runs (108 to 120 atoms): 35 to 1,034 s each on 16 vCPUs (AMD EPYC, Intel Xeon).", "r²SCAN+rVV10 single point on a slab in our DFT code, with a search for lower electronic states, 9 runs (108 to 120 atoms): 167 to 661 s each on 16 vCPUs (AMD EPYC, Intel Xeon).", "optB88-vdW single point on a slab in our DFT code, with a search for lower electronic states, 9 runs (108 to 120 atoms): 67 to 398 s each on 16 vCPUs (AMD EPYC, Intel Xeon).", "RPBE single point on a slab in our DFT code, with a search for lower electronic states, 9 runs (108 to 120 atoms): 62 to 180 s each on 16 vCPUs (AMD EPYC, Intel Xeon).", "rev-vdW-DF2 force constants of an adsorbate by finite differences in our DFT code, 8 runs (109 to 120 atoms): 106 to 256 s each on 16 vCPUs (AMD EPYC, Intel Xeon)."]}